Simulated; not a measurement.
{"formula": "Ti2RuIr", "space_group": "P4/mmm", "property": "optical response and colour of a metal", "method": {"name": "r²SCAN", "program": "dft", "known_error": "In our tests on 21 metals, its reflectance near 633 nm missed the measured one by 4 percentage points in the median, but by 19 to 28 in copper, TiN and AuAl₂, and in an earlier test by 38 in VN."}, "notes": ["The spectrum is that of independent particles, without local fields or spin–orbit coupling. The free electrons' damping isn't calculated, but taken as 0.1 eV. The transitions between bands are smeared by 0.1 eV, and their lifetimes, which would smooth peaks and dips, are left out.", "A reflectance is a flat surface's at normal incidence, and the colour is that of its mirror reflection in daylight. They and ε are means over polarisations. The film is free-standing and has that mean ε, and the sunlight is AM1.5G. The sphere is far smaller than the wavelength, and a value for a range is a mean over photon energy.", "The lowest plasmon is taken as the first energy at which ε₁ rises through zero with an ε₂ under 2, or under 5 if that zero is sharp. The strongest peak of energy loss can lie far higher. Over 8 eV ε₁ often grazes zero, so the plasmon can be many eV wide, and another zero could have counted. Its energy hasn't been tested against measurement."], "structure": {"cell": {"a": 4.287, "c": 3.184}, "sites": [["Ti", "2e", 0, 0.5, 0.5], ["Ru", "1a", 0, 0, 0], ["Ir", "1c", 0.5, 0.5, 0]], "relaxed_in": "r²SCAN", "starting_structure": "a calculated one from the Open Quantum Materials Database"}, "values": {"unscreened_plasma_energy_of_free_electrons_eV": 4.98, "least_unscreened_plasma_energy_over_polarisations_eV": 4.35, "polarisation_of_plasmon_and_onset": "along c", "lowest_plasmon_eV": 11.32, "interband_onset_eV": null, "reflectance_percent": {"450 nm": 58, "550 nm": 54, "633 nm": 53, "650 nm": 53}, "permittivity_at_633_nm": {"ε1": 18, "ε2": 27}, "interband_ε2": {"0.5 eV": 42, "0.75 eV": 27, "1 eV": 22, "1.25 eV": 19, "1.5 eV": 18, "2 eV": 27, "3 eV": 29, "5 eV": 15}, "colour_CIELAB": {"L*": 79, "a*": 1, "b*": -3, "C*": 3}, "sunlight_absorbed_by_an_opaque_piece_percent": 44, "daylight_through_a_10_nm_film_percent": 14, "width_of_hyperbolic_range_eV": 0.0, "absorption_of_a_small_sphere_in_water_um2_per_um3": {"400 to 700 nm": 7.3, "700 to 1350 nm": 4.9}, "mean_interband_ε2_from_800_to_2500_nm": 24}, "ground_state": {"method": "r²SCAN", "program": "dft", "energy_above_hull_meV_per_atom": 31, "magnetic_order": "none"}, "notes_on_the_results": {"notes": ["The free electrons' plasma energy is 4.98 eV (4.4 across c and 6.0 along c). The plasmon is given for light polarised along c, where the crystal conducts best. That polarisation's ε₁ first rises through zero at 1.37 eV, but with an ε₂ of 18 that is too damped to count as a plasmon. The lowest zero that is sharp, or has little loss, is the plasmon at 11.32 eV.", "Up to 8 eV, the mean ε₂ of the transitions between bands has a local peak of 32 at 2.8 eV. For light polarised along c, the ε₂ of the transitions between bands is already over 1 at 0.3 eV, the lowest energy that is looked at, so no onset is given. A clear window, in which it stays under 1 just above the plasmon, is looked for only where the plasmon lies under 5 eV.", "At 633 nm, depending on the polarisation, it reflects 56% across c and 47% along c, a contrast of 10 points by the unrounded values.", "The absorption of a small sphere of it in water has no strong, clear peak between 0.5 and 5 eV, but rises to 32 μm² per μm³ by 5 eV. The sphere's plasmon needs ε₁ near −3.5 and a small ε₂.", "From 2.89 eV to 3.50 eV, ε₁ is negative for one polarisation and positive for another, and that is the widest of several such stretches. But to count as hyperbolic it has to be larger in size than ε₂ in both, and no such range is 0.05 eV wide. Within that stretch it comes nearest at 3.12 eV, where ε is −2.9 + 26i across c and 6.4 + 27i along c.", "The remaining notes are on the crystal's structure and ground state.", "The crystal's relaxation began in space group Cmmm with 8 atoms in the primitive cell, and ended within 0.03 Å of the higher symmetry of space group P4/mmm."]}, "run_times": {"this_property": ["r²SCAN single point with independent-particle optics (4 atoms, 980 k-points, 490-point k-mesh for the optics, 71 bands, k·p interpolation between the k-points): 45 s on 4 vCPUs (AMD EPYC)."]}}